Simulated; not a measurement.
{"formula": "CsNi2F6", "space_group": "Fd-3m", "property": "a calculation that gave no result", "of": {"calculation": "magnetocrystalline anisotropy", "settings": {"functional": "r2SCAN", "self-consistent": false}}, "method": {"name": "magnetocrystalline anisotropy, for the crystal as relaxed in r²SCAN+U (U = 2.4 eV on Ni)", "program": "dft"}, "notes": ["The remaining notes are on the crystal's structure and ground state.", "r²SCAN+U can choose the wrong magnetic order, or give one to a crystal that really has none."], "caution": "The crystal's structure or ground state is in some doubt; see the notes after the results.", "structure": {"origin_choice": 2, "cell": {"a": 10.156}, "sites": [["Cs", "8a", 0.125, 0.125, 0.125], ["Ni", "16d", 0.5, 0.5, 0.5], ["F", "48f", 0.4319, 0.125, 0.125]], "relaxed_in": "r²SCAN+U (U = 2.4 eV on Ni)", "starting_structure": "a calculated one from the Materials Project"}, "ground_state": {"method": "r²SCAN+U", "program": "dft", "energy_above_hull_meV_per_atom": 0, "magnetic_order": "ferromagnetic"}, "notes_on_the_results": {"notes": ["No orbital moments are given, since the spins' response to spin–orbit coupling could not be solved. By its cubic symmetry the crystal has no anisotropy of second order.", "The remaining notes are on the crystal's structure and ground state.", "The crystal's relaxation began in space group Imma with 18 atoms in the primitive cell, and ended within 0.03 Å of the higher symmetry of space group Fd-3m.", "The crystal comes out as a metal with its U, which suits insulators: a U favours moments, and an order of charges or orbitals that would open a gap can be missed."]}, "run_times": {"this_calculation": ["r²SCAN single point with force-theorem magnetic anisotropy, stopped by an error (18 atoms, 6×6×6 k-mesh, spin-polarised): 73 s on 16 vCPUs (AMD EPYC)."]}}